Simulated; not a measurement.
{"formula": "Rb2AcNpSe4", "space_group": "P2/m", "property": "effective masses", "method": {"name": "r²SCAN+rVV10 without spin–orbit coupling or phonons, as the bare bands' conductivity masses, averaged over each edge's carriers at 300 K", "program": "The DFT code and BoltzTraP2 26.3.1", "known_error": "We have no test on magnets or on f bands, whose masses depend strongly on the functional."}, "notes": ["A carrier's mass is the harmonic mean over directions.", "The distance to the next band is the least at one k-point, among the states within 0.1 eV of the edge.", "A density-of-states mass is that of one band with both spins which would hold as many carriers.", "The moments are held in their order, which a real crystal may have lost at 300 K. Another order, even of nearly the same energy, can halve or double a heavy mass.", "In reality an actinide's 5f bands are much changed by spin–orbit coupling and by correlation, which are left out, so the figures for any edge that is made of them are only a rough guide.", "Coordinates of k are in the reciprocal axes of the conventional cell.", "The remaining notes are on the crystal's structure and ground state.", "A partly filled 5f shell has several states in r²SCAN, and a calculation can end in one that is up to 0.1 eV per atom above the lowest, with another gap and another ranking of the magnetic orders.", "The ground state's moments on neptunium are the spins alone, without the orbital moments that spin–orbit coupling brings. The real moments on neptunium, and their order, may be quite different, or they may vanish.", "r²SCAN puts the filled 5f levels of neptunium too high and the empty ones too low, so the real gap may be much wider than r²SCAN's.", "With spin–orbit coupling a gap in r²SCAN+rVV10 is usually too narrow, so it needn't be nearer the real one than the gap without.", "r²SCAN+rVV10 can choose the wrong magnetic order, or give one to a crystal that really has none."], "caution": "Some of these results are doubtful; see the notes after them.", "structure": {"cell": {"a": 7.731, "b": 4.461, "c": 8.296, "beta": 108.05}, "sites": [["Rb", "1a", 0, 0, 0], ["Rb", "1e", 0.5, 0.5, 0], ["Ac", "1f", 0, 0.5, 0.5], ["Np", "1g", 0.5, 0, 0.5], ["Se", "2m", 0.2477, 0, 0.709], ["Se", "2n", 0.2767, 0.5, 0.2975]], "relaxed_in": "r²SCAN+rVV10", "starting_structure": "a calculated one from the Alexandria database"}, "values": {"electron_mass_mₑ": 0.53, "electron_masses_by_direction_mₑ": {"at 8° from a": 0.45, "along b": 0.46, "at 8° from the normal to the ab plane": 0.81}, "electron_density_of_states_mass_mₑ": 0.46, "effective_density_of_conduction_states_at_300_K_per_cm3": 7.8e+18, "conduction_bottom_at": "zone-boundary point k = (0.5, 0.5, −0.5)", "distance_to_the_next_conduction_band_of_its_spin_eV": 0.09, "distance_to_the_conduction_bottom_of_the_other_spin_eV": 0.28, "hole_mass_mₑ": 0.84, "hole_masses_by_direction_mₑ": {"along b": 0.31, "at 4° from the normal to the bc plane": 4.2, "at 4° from c": 15}, "hole_density_of_states_mass_mₑ": 1.1, "effective_density_of_valence_states_at_300_K_per_cm3": 3.1e+19, "valence_top_at": "Γ", "distance_to_the_next_valence_band_of_its_spin_eV": 0.17, "distance_to_the_valence_top_of_the_other_spin_eV": 1.61}, "ground_state": {"method": "r²SCAN+rVV10", "program": "dft", "energy_above_hull_meV_per_atom": 9, "magnetic_order": "ferromagnetic", "kind_of_order_is_decided_in_this_method": false}, "notes_on_the_results": {"notes": ["The gap of these bands, 0.97 eV, is well under HSE06's, 1.97, so their edges may be other states than the real ones, or have other shapes.", "The remaining notes are on the crystal's structure and ground state.", "The magnetic order is undecided, since the lowest states are too close to rank with confidence.", "The gap depends on the order: in r²SCAN+rVV10 and on the same k-points, another state, with opposed spins and no net moment, has a gap that is 0.12 eV wider."]}, "run_times": {"this_property": ["r²SCAN+rVV10 single point with band energies, 6 runs (8 atoms, 140 k-points, spin-polarised): from 55 s (bands at 63 k-points) to 1.8 min (bands at 320 k-points) on 16 vCPUs (Intel Xeon), summing to 8.0 min.", "BoltzTraP2, band interpolation and Boltzmann transport (8 atoms, 7 bands, 689 irreducible k-points): 28 s on 4 vCPUs (Intel Xeon).", "Together these used 2.2 vCPU-hours."]}}